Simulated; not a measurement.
{"formula": "ScTi2Pd2In3", "space_group": "Amm2", "property": "electric field gradients and quadrupole couplings", "method": {"name": "r²SCAN", "program": "our DFT code", "known_error": "In our tests on 74 crystals, none a known magnet or with a U, 83 quadrupole couplings lay typically 10% from the measured ones, but small ones can be far off, and in four salts with nearly degenerate d orbitals Fe's Mössbauer splittings were mostly 1.6 to 3 times too large."}, "notes": ["The gradients are for atoms at rest. Vzz is the tensor's principal value of largest size. A coupling is the size of eQVzz/h, for the isotope's tabulated quadrupole moment Q (Stone, IAEA, INDC(NDS)-0833, 2021). A site's number counts its element's sites in the structure's order.", "Spin–orbit coupling is left out, which can move the gradients at and beside In. In our tests it moved some heavy elements' by next to nothing, and Bi's in Bi₂Se₃ by over half.", "The gradient at Pd is what is left of large parts that cancel. In our repeats of gradients over 0.3 × 10²¹ V/m² that passed our other checks, our DFT code's and VASP's sizes differed by over a quarter at 3 of 36 sites of Pd and 12 of 55 of Pt.", "The gradients are those of the magnetic state, whose order, uneven filling of the orbitals or slight distortion can give a site a gradient or an asymmetry that the structure's symmetry forbids. Where it makes a site's atoms differ, the largest is given. An NQR line leaves out the hyperfine field of that order, which would split it.", "The remaining notes are on the crystal's structure and ground state.", "r²SCAN can give a metal moments that are too large, or that the real one lacks, and can choose the wrong order."], "caution": "Some of these results are doubtful; see the notes after them.", "structure": {"cell": {"a": 3.151, "b": 12.81, "c": 7.453}, "sites": [["Sc", "2a", 0, 0, 0], ["Ti", "4d", 0, 0.2037, 0.3789], ["Pd", "4e", 0.5, 0.1679, 0.0843], ["In", "2b", 0.5, 0, 0.3536], ["In", "4e", 0.5, 0.1218, 0.7022]], "relaxed_in": "r²SCAN", "starting_structure": "a calculated one from the Open Quantum Materials Database"}, "values": {"sites": {"Sc": {"Vzz_1e21_V_per_m2": 2.76, "asymmetry": 0.54, "isotope": "45Sc", "quadrupole_coupling_size_MHz": 14.7, "highest_NQR_line_MHz": 3.05}, "Ti": {"Vzz_1e21_V_per_m2": 3.3, "asymmetry": 0.54, "isotope": "49Ti", "quadrupole_coupling_size_MHz": 19.7, "highest_NQR_line_MHz": 4.1}, "Pd": {"Vzz_1e21_V_per_m2": 4.68, "asymmetry": 0.95, "isotope": "105Pd", "quadrupole_coupling_size_MHz": 74.8, "highest_NQR_line_MHz": 19.9}, "In1": {"Vzz_1e21_V_per_m2": -10.3, "asymmetry": 0.01, "Vzz_axis": "along b", "isotope": "115In", "quadrupole_coupling_size_MHz": 193, "highest_NQR_line_MHz": 32.1}, "In2": {"Vzz_1e21_V_per_m2": -10.1, "asymmetry": 0.47, "Vzz_axis": "at 43° to its shortest bond (to Pd)", "isotope": "115In", "quadrupole_coupling_size_MHz": 188, "highest_NQR_line_MHz": 30.8}}}, "ground_state": {"method": "r²SCAN", "program": "our DFT code", "energy_above_hull_meV_per_atom": 33, "magnetic_order": "antiferromagnetic"}, "notes_on_the_results": {"notes": ["By Löwdin's projections, In1's p orbital along the axis of Vzz holds 0.96 electrons, and the two across it 0.75 each on average; In2's p orbital along the axis of Vzz holds 0.96 electrons, and the two across it 0.76 each on average. These counts move charge from anions to cations, so they compare only between sites with like neighbours, and to about 0.03 electron. In our tests such counts followed large changes of a gradient, but not always those of about 10%.", "At Sc, Ti and Pd, a coarser mesh of k-points may change the gradient by up to a quarter, or by 0.04 × 10²¹ V/m² where it is small.", "Where the asymmetry is near 1, Vzz's sign and axis say little."]}, "run_times": {"this_property": ["Our DFT code, r²SCAN single point with electric field gradients, 2 runs (8 atoms, spin-polarised): 2.2 min (1,200 k-points) and 3.5 min (2,688 k-points) on 16 vCPUs (AMD EPYC).", "Our DFT code, r²SCAN single point (8 atoms, 576 k-points, spin-polarised): 94 s on 16 vCPUs (AMD EPYC).", "Together these used 2.0 vCPU-hours."]}}